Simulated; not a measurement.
{"formula": "CsPbCuS2", "space_group": "P2/c", "property": "band gap", "method": {"name": "HSE06, without phonons or spin–orbit coupling, but for the values that name the coupling", "program": "dft", "known_error": "In our tests on 56 compounds of Tl, Pb or Bi, HSE06 without spin–orbit coupling missed the measured gap by 0.5 eV on average, and was usually too wide."}, "notes": ["The change that spin–orbit coupling makes to the gap is from HSE06 made self-consistent with it.", "In our tests on 16 gaps under 4 eV, HSE06 with the coupling was 0.2 eV narrower than measured on average, and it can be 1 eV narrower in an ionic crystal.", "Coordinates of k are in the reciprocal axes of the conventional cell."], "values": {"band_gap_eV": 1.66, "gap_type": "indirect", "valence_top_at": "zone-boundary point k = (0.5, 0.5, 0)", "conduction_bottom_at": "zone-boundary point k = (0.5, 0, 0)", "least_direct_gap_eV": 1.76, "least_direct_gap_at": "zone-boundary point k = (0.5, 0, 0)", "band_gap_with_spin_orbit_eV": 1.41, "least_direct_gap_with_spin_orbit_eV": 1.51}, "structure": {"cell": {"a": 8.075, "b": 5.059, "c": 8.001, "beta": 110.31}, "sites": [["Cs", "2e", 0, 0.2591, 0.25], ["Pb", "2f", 0.5, 0.9111, 0.25], ["Cu", "2b", 0.5, 0.5, 0], ["S", "4g", 0.2862, 0.249, 0.9989]], "relaxed_in": "r²SCAN+rVV10", "starting_structure": "a calculated one from the Alexandria database"}, "ground_state": {"method": "r²SCAN+rVV10", "program": "dft", "energy_above_hull_meV_per_atom": 59, "band_gap_eV": 1.11, "band_gap_with_spin_orbit_eV": 0.88, "magnetic_order": "none"}, "run_times": {"this_property": ["HSE06 single point with band energies, 2 runs (10 atoms): 7 s (12 k-points, bands at 1 k-point) and 22 s (54 k-points, bands at 4 k-points) on 16 vCPUs (Intel Xeon).", "HSE06+SOC single point with band energies (10 atoms, 12 k-points, bands at 1 k-point): 74 s on 16 vCPUs (Intel Xeon).", "Together these used 27 vCPU-minutes."]}}